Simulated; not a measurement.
{"formula": "Li2CN2", "space_group": "I4/mmm", "property": "infrared spectrum", "method": {"name": "r²SCAN, from the harmonic vibrations at Γ and the Born charges", "program": "dft", "known_error": "In our tests of r²SCAN on 200 measured infrared and Raman lines of 41 crystals, half of the frequencies were within 1.6% and nine in ten within 7%, soft ones worst, but no intensity was compared with a measurement."}, "notes": ["By symmetry, the optical modes are A1g + B1g + 2Eg, seen in Raman spectra alone; and 2A2u + 2Eu, seen in infrared spectra alone.", "Only a few kinds of bond are examined in naming a mode's motion, so it may also stretch others.", "The lines are at their harmonic, transverse frequencies. Stability away from Γ wasn't calculated. Intensities are areas, averaged over directions and for a mole of the formula as it's written. A relative one has the largest as 100, and is null where symmetry forbids the line. Brackets give the direction of the field that is absorbed. Only the main shares of the kinetic energy are given.", "The remaining notes are on the crystal's structure and ground state.", "The gap in r²SCAN is typically 20 to 30% too narrow, by our tests."], "caution": "The crystal's structure or ground state is in some doubt; see the notes after the results.", "values": {"infrared_active_lines": 4, "strongest_line_cm-1": 2058, "its_intensity_km_per_mol": 2656, "total_intensity_km_per_mol": 4095, "highest_polar_longitudinal_frequency_cm-1": 2215, "lines": [{"frequency_cm-1": 290, "symmetry": "Eg", "relative_intensity": null, "raman_active": true, "kinetic_energy": "N 97%", "motion": "turns CN₂ groups"}, {"frequency_cm-1": 308, "symmetry": "B1g", "relative_intensity": null, "raman_active": true, "kinetic_energy": "Li 100%"}, {"frequency_cm-1": 401, "symmetry": "Eu (⊥ c)", "relative_intensity": 24, "raman_active": false, "kinetic_energy": "Li 73%"}, {"frequency_cm-1": 446, "symmetry": "A2u (∥ c)", "relative_intensity": 25, "raman_active": false, "kinetic_energy": "Li 74%, N 21%"}, {"frequency_cm-1": 502, "symmetry": "Eg", "relative_intensity": null, "raman_active": true, "kinetic_energy": "Li 97%"}, {"frequency_cm-1": 685, "symmetry": "Eu (⊥ c)", "relative_intensity": 5, "raman_active": false, "kinetic_energy": "C 63%, N 36%", "motion": "bends CN₂ groups"}, {"frequency_cm-1": 1317, "symmetry": "A1g", "relative_intensity": null, "raman_active": true, "kinetic_energy": "N 100%", "motion": "stretches C–N symmetrically"}, {"frequency_cm-1": 2058, "symmetry": "A2u (∥ c)", "relative_intensity": 100, "raman_active": false, "kinetic_energy": "C 72%, N 27%", "motion": "stretches C–N antisymmetrically"}]}, "structure": {"cell": {"a": 3.656, "c": 8.705}, "sites": [["Li", "4d", 0, 0.5, 0.25], ["C", "2a", 0, 0, 0], ["N", "4e", 0, 0, 0.141]], "relaxed_in": "r²SCAN", "starting_structure": "a measured one from the Crystallography Open Database"}, "ground_state": {"method": "r²SCAN", "program": "dft", "energy_above_hull_meV_per_atom": 0, "magnetic_order": "none"}, "notes_on_the_results": {"notes": ["The Born charges, as means over directions and each element's atoms, are 1.04 for Li, 1.37 for C and −1.72 for N. A line's dipole needn't follow from the mean Born charges, since their principal values run from −0.05 to 4.21 for C and from −3.28 to −0.95 for N.", "The remaining notes are on the crystal's structure and ground state.", "Learned potentials relaxed some other structures of this formula and put them higher, and DFT didn't calculate them, so one may still be lower."]}, "run_times": {"this_property": ["r²SCAN DFPT Γ-point phonons, permittivity and Born charges with their ground state (5 atoms, 147 k-points, further k-points of its own for the field's response): 12 s on 4 vCPUs (AMD EPYC)."]}}